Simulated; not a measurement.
{"material": "amorphous Ge₁₂Se₈₈", "family": "infrared chalcogenide glasses", "design": {"base": "Se", "second": "Ge", "second_percent": 12, "third": null, "third_percent": 0, "fourth": null, "fourth_percent": 0}, "nominal_atomic_percent": {"Ge": 12.0, "Se": 88.0}, "method": "One cell of this glass, which learned potentials quenched from the melt and DFT then relaxed. One cell's values scatter about the glass's. The melts were cooled under a load, which was chosen to bring six trial glasses near their measured densities. So fast a quench leaves more disorder than a real glass has, and the composition may really crystallise or unmix. VASP then calculated the cells in r²SCAN+rVV10 at one k-point, without spin. A cell counts as relaxed if no force is over 0.15 eV/Å. A learned potential proposes how the ions follow a strain or a field, and directions in which it slides are pinned. That can leave one cell's modulus a fifth too high. The moduli are Voigt's averages, an upper bound. Neighbours are counted within 0.4 Å of the sum of their covalent radii but not across four-membered rings, and their means are over the atoms. The mean bond length averages each kind of bond's median. The formation energy is from the elements' crystals and molecules, whose runs had their own cutoff and k-meshes, with no correction. The electrons' responses are plain r²SCAN's. The spectrum is of independent electrons on a finer mesh, with the empty bands raised by HSE06's shift. Tauc's line is fitted where α is 100,000 to 400,000 per cm. The index is at 1550 nm, from that spectrum alone. The index leaves out the defects' absorption, below the Tauc gap or under 0.25 eV in r²SCAN. A nearly gapless cell's index can be a fifth from the others'.", "check_against_measurements": {"summary": "Against measurements on chalcogenide films and glasses, this method's mean error, and its root-mean-square error in a change, were: density 3% low and 4% (32 cases, and 1 with no value); Young's modulus 14% low and 20% (32 cases); index 7% high and 11% (18 cases); dielectric constant κ 4% high and 24% (8 cases, and 2 with no value); Tauc gap 22% low and 29% (27 cases). Over amorphous materials of all sorts, they were 1% high and 2% for 50 bond lengths, and 1% high and 13% for 53 coordination numbers. Between like materials the Tauc gap did no better than predicting no change. There were too few cases to judge dielectric constant κ. No formation energy or thermal conductivity was compared.", "properties": {"density": {"bar": "met", "least_change_taken_as_resolved": "10%"}, "Young's modulus": {"bar": "missed, with an error in a change of 20%, against a bar of 13% and 44% for predicting no change", "least_change_taken_as_resolved": "22%"}, "refractive index": {"bar": "missed, with an error in a change of 11%, against a bar of 3.5% and 22% for predicting no change", "least_change_taken_as_resolved": "13%"}, "mean bond length": {"bar": "missed, with an error in a change of 2.7% among films, against a bar of 2% and 22% for predicting no change", "least_change_taken_as_resolved": "4%"}, "mean coordination number": {"bar": "missed, with an error in a change of 13% (15% among films), against a bar of 10% and 69% for predicting no change", "least_change_taken_as_resolved": "17%"}}, "failed": {"Tauc gap, between like materials": "an error in a change of 29%, against a bar of 9% and 24% for predicting no change"}}, "atoms_in_the_cell": {"Ge": 12, "Se": 88}, "density_g_per_cm3": 4.176, "youngs_modulus_gpa": 10.883, "mean_coordination": 2.24, "mean_bond_length_angstrom": 2.369, "formation_energy_ev_per_atom": -0.023, "bulk_modulus_gpa": 10.32, "shear_modulus_gpa": 4.109, "failures": [], "structure_from_the_learned_potential": {"cubic_cell_side_angstrom": 14.556, "positions_angstrom": {"Ge": [[1.782, 9.454, 4.074], [5.519, 1.724, 3.117], [14.117, 12.029, 3.019], [10.651, 2.808, 12.868], [5.65, 12.066, 7.8], [1.94, 2.686, 3.045], [13.45, 5.113, 12.521], [9.748, 14.158, 11.81], [9.051, 13.646, 7.907], [9.601, 2.865, 1.157], [0.849, 4.229, 0.696], [10.584, 7.286, 6.778]], "Se": [[8.171, 1.102, 8.808], [5.176, 6.343, 11.842], [12.143, 2.462, 7.815], [13.816, 5.907, 0.175], [1.954, 7.836, 5.838], [14.43, 2.931, 12.398], [11.769, 2.407, 0.339], [5.465, 1.164, 5.417], [1.715, 12.482, 10.225], [1.959, 3.697, 13.213], [11.113, 4.994, 12.086], [13.597, 9.319, 6.624], [9.515, 13.975, 5.616], [1.089, 14.27, 11.64], [13.276, 14.514, 5.541], [0.32, 9.34, 8.579], [0.02, 2.249, 1.726], [2.727, 7.76, 0.357], [9.253, 6.733, 10.076], [11.32, 1.282, 11.222], [1.471, 2.674, 5.358], [5.677, 6.937, 6.436], [5.159, 5.177, 13.977], [14.013, 10.998, 11.936], [12.937, 14.084, 3.232], [2.283, 4.965, 2.433], [3.117, 9.852, 14.085], [4.466, 0.714, 12.855], [10.639, 12.181, 10.808], [11.757, 8.37, 12.845], [11.626, 5.068, 3.15], [4.258, 13.747, 4.966], [7.592, 0.252, 10.941], [4.779, 14.052, 8.737], [0.161, 8.751, 2.434], [8.334, 8.593, 9.005], [3.616, 2.909, 8.276], [2.527, 13.607, 8.344], [3.871, 6.793, 4.921], [13.868, 9.202, 13.514], [11.236, 12.081, 14.385], [13.107, 13.632, 0.143], [3.967, 9.568, 3.109], [7.448, 4.033, 4.898], [8.4, 2.721, 13.658], [14.159, 6.607, 10.774], [9.51, 5.057, 2.067], [9.13, 10.821, 3.724], [12.899, 7.097, 6.208], [4.358, 10.035, 7.846], [7.936, 9.163, 4.883], [13.07, 10.119, 10.041], [10.343, 9.302, 8.003], [1.946, 6.516, 10.92], [2.424, 14.274, 13.542], [9.386, 7.34, 4.697], [10.527, 11.873, 5.256], [9.699, 5.471, 8.125], [7.831, 11.727, 8.626], [4.982, 2.981, 10.203], [8.918, 9.71, 0.528], [3.491, 1.222, 2.025], [9.576, 13.687, 14.156], [12.846, 10.005, 3.111], [7.154, 9.148, 13.654], [9.02, 1.24, 2.819], [0.488, 4.818, 7.809], [7.343, 10.715, 11.893], [6.306, 4.931, 10.412], [3.426, 11.221, 1.574], [6.043, 4.628, 6.663], [1.225, 11.692, 4.695], [4.953, 6.986, 0.828], [11.225, 13.161, 8.764], [7.048, 0.323, 1.932], [12.994, 4.413, 8.819], [5.335, 11.84, 11.989], [1.448, 3.025, 9.088], [1.022, 0.39, 5.623], [5.952, 13.61, 13.506], [10.613, 3.073, 6.154], [5.831, 12.106, 5.424], [2.455, 8.86, 11.1], [11.86, 2.984, 4.123], [0.36, 12.286, 0.763], [4.518, 9.05, 9.982], [6.064, 4.04, 2.995], [10.477, 7.964, 0.192]]}}, "structure_relaxed_by_dft": {"cubic_cell_side_angstrom": 14.597, "positions_angstrom": {"Ge": [[1.804, 9.575, 4.06], [5.507, 1.634, 3.183], [14.2, 12.153, 3.025], [10.651, 2.766, 12.957], [5.705, 12.057, 7.758], [1.97, 2.641, 2.929], [13.424, 5.131, 12.57], [9.794, 14.173, 11.843], [9.095, 13.639, 7.928], [9.559, 2.855, 1.19], [0.933, 4.227, 0.563], [10.668, 7.31, 6.817]], "Se": [[8.199, 1.054, 8.826], [5.081, 6.463, 11.823], [12.161, 2.436, 7.825], [13.907, 5.913, 0.17], [1.974, 7.925, 5.807], [14.374, 2.935, 12.4], [11.763, 2.458, 0.418], [5.394, 1.088, 5.49], [1.837, 12.463, 10.374], [1.92, 3.7, 13.044], [11.078, 4.982, 12.2], [13.682, 9.347, 6.579], [9.608, 13.999, 5.637], [1.18, 14.316, 11.716], [13.412, 0.032, 5.595], [0.339, 9.373, 8.556], [0.102, 2.217, 1.534], [2.621, 7.894, 0.369], [9.376, 6.791, 10.135], [11.304, 1.316, 11.23], [1.373, 2.868, 5.203], [5.594, 6.965, 6.59], [5.003, 5.28, 13.925], [14.062, 11.035, 12.03], [13.05, 14.224, 3.288], [2.45, 4.888, 2.259], [3.054, 9.954, 14.107], [4.574, 0.702, 12.879], [10.687, 12.195, 10.869], [11.823, 8.347, 12.909], [11.568, 5.052, 3.159], [4.243, 13.68, 4.994], [7.63, 0.196, 10.969], [4.797, 14.035, 8.696], [0.165, 8.889, 2.43], [8.459, 8.674, 9.129], [3.647, 2.723, 8.502], [2.544, 13.494, 8.411], [3.935, 6.952, 4.896], [13.947, 9.174, 13.506], [11.286, 12.093, 14.414], [13.103, 13.678, 0.187], [4.004, 9.682, 3.066], [7.32, 4.068, 4.973], [8.382, 2.608, 13.725], [14.155, 6.567, 10.791], [9.423, 5.036, 2.169], [9.124, 10.807, 3.734], [12.989, 7.098, 6.256], [4.417, 10.047, 7.789], [7.984, 9.141, 4.951], [13.183, 10.204, 10.063], [10.431, 9.339, 8.009], [1.917, 6.604, 11.118], [2.495, 14.371, 13.619], [9.463, 7.344, 4.727], [10.593, 11.91, 5.166], [9.702, 5.531, 8.159], [7.876, 11.713, 8.614], [5.048, 3.031, 10.383], [8.922, 9.76, 0.408], [3.494, 1.046, 2.082], [9.6, 13.672, 14.187], [12.889, 10.151, 3.128], [7.291, 9.056, 13.454], [9.019, 1.247, 2.876], [0.552, 4.714, 7.905], [7.329, 10.698, 11.768], [6.301, 5.027, 10.45], [3.468, 11.342, 1.546], [5.847, 4.632, 6.691], [1.256, 11.804, 4.725], [4.872, 7.082, 0.75], [11.266, 13.178, 8.804], [7.077, 0.277, 1.99], [13.044, 4.374, 8.841], [5.349, 11.88, 12.038], [1.482, 2.964, 9.274], [1.074, 0.629, 5.819], [6.01, 13.619, 13.574], [10.605, 3.023, 6.188], [5.916, 12.107, 5.383], [2.385, 8.974, 11.096], [11.822, 2.957, 4.136], [0.349, 12.346, 0.746], [4.465, 9.203, 10.022], [5.983, 3.961, 3.03], [10.532, 8.06, 0.243]]}}, "run_times": ["melt and quench on a learned NEP in LAMMPS, and an anneal on PET-MAD-S 1.6, 6 runs (100 atoms): 1,196 to 1,270 s each on 4 vCPUs (AMD EPYC).", "r²SCAN+rVV10 relaxation in VASP, 6 runs (100 atoms): 624 to 2,617 s each on 16 vCPUs (AMD EPYC).", "r²SCAN response to a field in VASP, with no result: 91 s on 16 vCPUs (AMD EPYC).", "r²SCAN+rVV10 elastic constants in VASP, 6 runs (100 atoms): 658 to 1,378 s each on 16 vCPUs (AMD EPYC, Intel Xeon).", "HSE06 levels in VASP, 4 runs (100 atoms): 181 to 1,139 s each on 16 vCPUs (AMD EPYC).", "r²SCAN optical spectrum in VASP, 4 runs (100 atoms): 422 to 878 s each on 16 vCPUs (AMD EPYC).", "r²SCAN response to a field in VASP, 3 runs (100 atoms): 1,862 to 2,674 s each on 16 vCPUs (AMD EPYC).", "r²SCAN+rVV10 force constants in VASP, 3 runs (100 atoms): 480 to 837 s each on 16 vCPUs (AMD EPYC, Intel Xeon)."]}